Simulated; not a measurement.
{"formula": "Ca4ScS5", "space_group": "I4/mmm", "property": "orbital make-up of the electronic states", "method": {"name": "r²SCAN, with Löwdin's projections of the states", "program": "our DFT code", "known_error": "In our tests on 61 crystals, our DFT code and VASP agreed within 0.05 eV on a centre and 1 point on a share nine times in ten, but another choice of orbitals often changes a share by 10 to 60% of itself, and typically moves a centre by 0.1 eV, or by 0.3 for an early metal's d and 0.7 for a metal's p."}, "notes": ["Our DFT code projects the states on free atoms' orbitals, made orthogonal by Löwdin's method, and our own script averages over energy, so counts and shares are approximate.", "A shell's centre is the mean energy of the middle 80% of its filled states, over all its element's atoms, and its marks are the means around their 10% and 90% points. Its count includes its share of the bonds, so a formally empty shell has one too.", "Energies are from the Fermi level, and states are counted down to −17 eV. A shell may have gaps between its marks, so its centre is a mean and needn't be a level. Weight in a distant band can pull a mark far out, and the centre too.", "Densities of states are of both spins, and are converged to about 5%, except beside narrow peaks and in dips. Those at the Fermi level are averaged over about 0.1 eV, so beside a steep edge they take in its tail.", "The rest of the states lies in shells that aren't named, such as most elements' outer s, or in no orbital, as between the atoms. Most metals' empty p shells aren't projected on, so their neighbours' counts and shares take in part of that weight.", "The empty d shell of Ca is projected on for the shares, and not for the counts.", "The d shells of Ca and Sc are wide enough to take in part of the neighbours' states, so their weight in the filled states and at the Fermi level can be too high."], "values": {"filled_shells": {"Sc 3d": {"electrons_per_atom": 1.8, "centre_eV": null, "lower_mark_eV": null, "upper_mark_eV": -0.1}, "S 3p": {"electrons_per_atom": 5.3, "centre_eV": -4.51, "lower_mark_eV": -5.7, "upper_mark_eV": -3.7}}, "states_at_the_fermi_level_per_eV_per_atom": 0.2, "mean_states_per_eV_per_atom_in_ranges_from_the_fermi_level": {"−1.5 to 0 eV": 0.067, "−0.3 to 0 eV": 0.18, "0 to 0.3 eV": 0.24, "0 to 1.5 eV": 0.53}, "shares_at_the_fermi_level_percent": {"Sc 3d": 64, "Ca 3d": 24, "S 3p": 6, "the rest": 6}, "states_at_the_fermi_level_per_eV_per_atom_of_its_element": {"Ca 3d": 0.12, "Sc 3d": 1.27, "S 3p": 0.025}}, "structure": {"cell": {"a": 3.95, "c": 27.971}, "sites": [["Ca", "4e", 0, 0, 0.1987], ["Ca", "4e", 0, 0, 0.4023], ["Sc", "2a", 0, 0, 0], ["S", "2b", 0, 0, 0.5], ["S", "4e", 0, 0, 0.0948], ["S", "4e", 0, 0, 0.3009]], "relaxed_in": "r²SCAN", "starting_structure": "a calculated one from the Alexandria database"}, "ground_state": {"method": "r²SCAN", "program": "our DFT code", "energy_above_hull_meV_per_atom": 49, "magnetic_order": "none"}, "notes_on_the_results": {"notes": ["Part of Sc 3d lies far down, among the s bands, which pull its lower mark down to −8.8 eV, and can pull its centre too, which comes out at −3.24 eV, so neither is given as a value.", "Within 1.5 eV of the Fermi level the density of states, per eV and atom and averaged over about 0.1 eV, is highest (0.91) at +1.05 eV. Unaveraged, it is under 0.002, as in a gap or a very light band, from about −2.94 to −1.14 eV."]}, "run_times": {"this_property": ["Our DFT code, r²SCAN single point with density of states, 2 runs (10 atoms, 9×9×9 k-mesh, 17×17×17 k-mesh for the density of states): 31 to 33 s each on 16 vCPUs (AMD EPYC).", "Of these, the runs added for the analysis of the shells (methods run: r²SCAN) used 8.8 vCPU-minutes.", "Of these, the runs added for the analysis of the Fermi level (methods run: r²SCAN) used 8.3 vCPU-minutes.", "A calculation may also rest on runs that weren't added for it."]}}